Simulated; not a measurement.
{"formula": "K2Zr(BO3)2", "space_group": "R-3m", "property": "point defect", "of": {"defect": "Nb on Zr's site"}, "method": {"name": "r²SCAN supercell at one k-point, searched from several starting structures in PBEsol, relaxed in VASP, given its energies by single points in our DFT code, corrected for its size, and set against HSE06's band edges", "program": "VASP 6.6.1 for the supercells' structures, with our DFT code for their energies, our DFT code for the band edges and the permittivity, and pydefect 0.10.1 for the correction", "known_error": "Twenty donors' levels were 0.15 eV from measured ones on average, but the seven deeper than 0.1 eV were 0.4 off and the worst 1.4; formation energies were 0.5 eV off for Schottky and Frenkel pairs, nearly all in halides, and a like calculation of neutral oxygen vacancies was 0.8 eV off. All those tests but the oxygen vacancies' had VASP's energies for the supercells, and not our DFT code's. The cells weren't relaxed again in our DFT code, which would usually change the energies only slightly. A capture's relaxation and emission peak are more sensitive to that."}, "notes": ["Charges from +1 to −1 were calculated, in a supercell of 66 atoms whose images lie 10.0 Å apart. There, at one mean-value k-point, away from Γ, VASP relaxed ten defect structures with PBEsol, and then, with r²SCAN, the best at each charge that the defect held. A relaxation stops, often at its first step in the second functional, once it is predicted to gain under 4 meV more in the first or 8 meV in the second, and that gain is counted. One that runs out of steps may have up to 50 meV left. The size correction (after Kumagai and Oba) uses a static permittivity of 7.7 to 9.7 by axis.", "Where Nb has a partly filled d or f shell, its levels are less sure, since r²SCAN misplaces such a shell.", "Each charge's spin was chosen at a k-point that splits degenerate levels, and in PBEsol unless another came close there, so a higher one may be the true one. Only the nearest neighbours are listed, so longer bonds may be left out. HSE06 often makes so wide a gap too narrow, by a few tenths of an eV or, in the widest, by over 2 eV, so levels may lie further from one edge or both than is given, and one just inside the true gap may be missed. The edges' error also passes into the formation energies of charged states, and of those with a shallow or localised carrier.", "The remaining notes are on the crystal's structure and ground state.", "The gap in r²SCAN is typically 20 to 30% too narrow, by our tests."], "caution": "Some of these results are doubtful; see the notes after them.", "structure": {"cell": {"a": 5.297, "c": 17.456}, "sites": [["K", "6c", 0, 0, 0.21], ["Zr", "3a", 0, 0, 0], ["B", "6c", 0, 0, 0.404], ["O", "18h", 0.15, 0.85, 0.5955]], "relaxed_in": "r²SCAN", "starting_structure": "a measured one from the Crystallography Open Database"}, "values": {"host_band_gap_eV": 5.3, "stable_charges": [1, 0, -1], "transition_levels": [{"charges": "+1/0", "above_valence_band_eV": 3.38, "below_conduction_band_eV": 1.92}, {"charges": "0/-1", "above_valence_band_eV": 4.74, "below_conduction_band_eV": 0.56}], "formation_energy_with_fermi_level_at_valence_band_top_eV": {"+1": -2.83, "0": 0.55, "-1": 5.28}, "formation_energy_with_fermi_level_in_mid_gap_eV": -0.18, "growth_for_these_energies": {"favours_the_defect": "most", "chemical_potentials_from_elements_at_0_K_eV": {"Nb": -0.86, "Zr": -3.6}, "in_equilibrium_with": ["solid KBO₂ from the Materials Project", "solid NbB from the Materials Project", "solid K₂B₄O₇ from the Materials Project", "solid KNbO₃ from the Materials Project"]}, "unpaired_electrons": {"+1": 0, "0": 1, "-1": 2}, "capture_of_a_carrier": {"charge_before": 0, "captures": "hole", "zero_phonon_line_eV": 3.38, "relaxation_energy_eV": 0.94, "mean_phonon_energy_meV": 119, "huang_rhys_factor": 7.9, "classical_barrier_to_nonradiative_capture_eV": 1.57, "emission_peak_if_radiative_eV": 2.43, "emission_width_at_300_K_eV": 0.8}}, "ground_state": {"method": "r²SCAN", "program": "our DFT code", "energy_above_hull_meV_per_atom": 0, "magnetic_order": "none"}, "notes_on_the_results": {"notes": ["Aligned by the mean electrostatic potential, HSE06's valence-band top lies 0.81 eV below r²SCAN's, and its conduction-band bottom 0.35 eV above r²SCAN's, whose gap is 4.13 eV with the supercell's settings. Unless it is said below, a deep level stays put while those edges move, so its depth changes by that edge's shift.", "The formation energies and levels are from single points in our DFT code with r²SCAN, at the same k-point, on the structures that VASP relaxed: the perfect cell's and the defect's at charges of +1, 0 and −1. The elements' energies are our DFT code's too, as the chemical potentials are. The structures, the spins, the orbitals that decide which states count and the relaxation that follows a capture are VASP's. So are r²SCAN's own gap and band edges above, and the energy by which the perfect crystal traps a carrier, which therefore compares only roughly with the energies here.", "At a charge of +1, it has 6 O at 2.01 Å, where Zr had 6 O at 2.09 Å. At a charge of 0, with one unpaired electron and 94% of the atoms' spin on one Nb, it has 6 O at 2.07 Å, where Zr had 6 O at 2.09 Å. At a charge of −1, with two unpaired electrons and 92% of the atoms' spin on one Nb, it has 6 O at 2.14 to 2.21 Å, where Zr had 6 O at 2.09 Å.", "At a charge of 0 the defect can capture a hole from the valence-band top, which frees 3.38 eV. The atoms then move, by 1.3 amu^½ Å in mass-weighted distance, and give 0.94 eV to phonons, so the emission peaks at 2.43 eV. Of that relaxation, 0.44 eV is the correction for the cell's size, mostly for the ions' polarisation beyond it. The motion and its forces are only those within the cell. By the forces that set off that motion, the phonons' mean energy is 119 meV, and so the Huang–Rhys factor is 7.9. That makes the band 0.79 eV wide at half its height in the cold, and 0.80 eV at 300 K. The two states' parabolas cross 1.6 eV up, which is the classical barrier to capture without light. Any error in HSE06's gap passes into these energies. Stiff modes rule the phonons' mean energy, so the Huang–Rhys factor is a lower bound. This isn't the light of a transition within Nb's own d or f shells, which wasn't calculated. The hole is taken from its band's edge, though by this method it first traps itself in this crystal, by 0.45 eV, which would lower the zero-phonon line by as much. In our tests in GaN, this method's emission peaks were 0.15 to 0.9 eV too low.", "O₂ is taken as no richer than at 1000 K and 1 bar, and all else is at 0 K. With the Fermi level less than 2.83 eV above the valence-band top, or less than 0.01 eV below the conduction-band bottom, its energy is below zero, so it would form until it had pushed the Fermi level back."]}, "run_times": {"this_property": ["Our DFT code, r²SCAN single point (11 atoms, 108 k-points): 6 s on 4 vCPUs (Intel Xeon).", "Our DFT code, HSE06 single point with band energies (11 atoms, 50 k-points, bands at 1 k-point): 9 s on 16 vCPUs (AMD EPYC).", "Our DFT code, r²SCAN single point with band energies (11 atoms, 196 k-points, bands at 4 k-points): 6 s on 4 vCPUs (Intel Xeon).", "Our DFT code, r²SCAN DFPT Γ-point phonons, permittivity and Born charges with their ground state (11 atoms, 108 k-points, further k-points of its own for the field's response): 14 s on 16 vCPUs (Intel Xeon).", "pydefect, finite-size charge corrections, 12 runs: 2 to 4 s each on 4 vCPUs (AMD EPYC), summing to 32 s.", "Our DFT code, r²SCAN single point, 4 runs (66 atoms, 1 k-point): from 14 s to 1.8 min (spin-polarised, charged cell) on 4 vCPUs (Intel Xeon), summing to 3.8 min.", "Its runs, timed or not, include those on the perfect crystal, and any on an element, but not those behind its hull of competing phases."]}}